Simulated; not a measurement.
{"formula": "NaAgInBr6", "space_group": "P312", "property": "band gap", "method": {"name": "HSE06, without phonons or spin–orbit coupling", "program": "dft", "known_error": "In our tests HSE06 and r²SCAN disagreed on which magnets are half-metals, as on Co₂MnSi and Co₂FeSi, and we have no test of one spin's gap against measurement."}, "notes": ["HSE06 exaggerates a metal's splitting of the spins, and can make a half-metal of one that really has no such gap, or no moments.", "The calculation keeps the crystal's symmetry, so it could miss a gap that needs orbitals or charges to order, or atoms to pair.", "The remaining notes are on the crystal's structure and ground state.", "Without a U, r²SCAN+rVV10 can turn an insulating oxide or halide with moments into a metal.", "r²SCAN+rVV10 can give a metal moments that are too large, or that the real one lacks, and can choose the wrong order."], "caution": "The crystal's structure or ground state is in some doubt; see the notes after the results.", "values": {"band_gap_eV": 0.0, "gap_of_one_spin_eV": 3.16, "sizes_of_the_largest_moments_within_atomic_spheres_μB": {"Ag": 0.27, "Br": 0.1}}, "structure": {"cell": {"a": 6.873, "c": 6.367}, "sites": [["Na", "1a", 0, 0, 0], ["Ag", "1d", "1/3", "2/3", 0.5], ["In", "1f", "2/3", "1/3", 0.5], ["Br", "6l", 0.3583, 0.0054, 0.2562]], "relaxed_in": "r²SCAN+rVV10", "starting_structure": "a calculated one from the Alexandria database"}, "ground_state": {"method": "r²SCAN+rVV10", "program": "dft", "energy_above_hull_meV_per_atom": 48, "band_gap_eV": 0.0, "magnetic_order": "ferromagnetic"}, "notes_on_the_results": {"notes": ["It is a half-metal in HSE06: the majority spin has a gap of 3.16 eV, with the Fermi level about 0.5 eV above the gap's lower edge.", "In r²SCAN+rVV10 it is a half-metal too.", "The remaining notes are on the crystal's structure and ground state.", "The Ag ions lie on a symmetry axis and, by a rough count from the net moment, may have their d level partly filled. Uniform strains that split it led to no clearly lower state, but no run started from a Jahn–Teller distortion that alternates from ion to ion. So r²SCAN+rVV10 could have missed a gap that needs such a distortion, or an order of the orbitals or charges."]}, "run_times": {"this_property": ["HSE06 single point with band energies (9 atoms, 80 k-points, bands at 7 k-points, spin-polarised): 99 s on 16 vCPUs (Intel Xeon).", "PBEsol+U single point (9 atoms, 12 k-points, spin-polarised): 9 s on 4 vCPUs (Intel Xeon).", "HSE06 single point (9 atoms, 80 k-points, spin-polarised): 31 s on 16 vCPUs (Intel Xeon).", "Together these used 35 vCPU-minutes."]}}